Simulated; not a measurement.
{"formula": "Ag2HgGeTe2S2", "space_group": "Fmm2", "property": "dielectric response", "method": {"name": "r²SCAN perturbation theory for the field, and r²SCAN+rVV10 finite displacements for the vibrations, at 0 K", "program": "dft", "known_error": "In our tests against measurements, in r²SCAN, electronic permittivities were typically 5% off (81 crystals)."}, "notes": ["HSE06, or a U, can also open a gap in a crystal that is really a metal, and an insulator's response then doesn't apply to it.", "The remaining notes are on the crystal's structure and ground state.", "The ground state's two gaps alone don't show whether spin–orbit coupling has inverted the bands.", "r²SCAN+rVV10 puts Cu's and Ag's filled d levels too high, so such a compound's gap is typically 0.6 to 1.1 eV too narrow, and can close."], "structure": {"cell": {"a": 8.329, "b": 8.748, "c": 11.895}, "sites": [["Ag", "8b", 0.25, 0.25, 0], ["Hg", "4a", 0, 0, 0.2274], ["Ge", "4a", 0, 0, 0.7073], ["Te", "8c", 0, 0.2281, 0.8454], ["S", "8d", 0.2225, 0, 0.6]], "relaxed_in": "r²SCAN+rVV10", "starting_structure": "a calculated one from the Open Quantum Materials Database"}, "values": {"static_permittivity": null, "electronic_permittivity": null, "ionic_permittivity": null, "refractive_index": null, "principal_refractive_indices": null, "birefringence": null, "reflectance_below_the_gap": null, "electronic_polarisability_Å3_per_formula_unit": null, "static_permittivity_tensor": null, "electronic_permittivity_tensor": null, "born_charges_e": null, "infrared_active_frequencies_cm-1": null, "permittivity_that_each_adds": null, "other_optical_frequencies_cm-1": null, "highest_polar_longitudinal_frequency_cm-1": null}, "ground_state": {"method": "r²SCAN+rVV10", "program": "dft", "energy_above_hull_meV_per_atom": 71, "magnetic_order": "none"}, "notes_on_the_results": {"notes": ["No permittivity is given. In r²SCAN+rVV10 the crystal has no gap, so it screens a steady field completely.", "The crystal has no gap in r²SCAN+rVV10, and a separate run found one of 0.40 eV in HSE06. Band gap in HSE06, with spin–orbit coupling: 0.42 eV, against 0.40 eV without it. With it the least direct gap is 0.53 eV."]}}